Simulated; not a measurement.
{"capacitor": "A film of wurtzite Al₀.₆₇Sc₀.₃₃N (0001), 8 cation planes thick, at the polar bulk's lattice, between Re(0001) electrodes", "model": "It's a periodic stack at 0 K, which starts as one domain with abrupt, coherent interfaces, though the search may move their outermost anions. One slab of the electrode joins the film's top to the next image's bottom, which shorts the capacitor. The cell's area is 27.6 Å², each plane has 3 of the film's cations, and the electrodes are strained onto it. The alloy is one ordered arrangement, with the same composition in every layer, and its rarer cations in zigzag chains of neighbours across the film, so its gap can differ from a random alloy's. Unless a change is named, the film starts stoichiometric, in whole bilayers. Polarisation is counted from the flat, layered form's, so it points to the metal-polar face.", "method": "Plane-wave PAW DFT in VASP 6.6.1 at 520 eV, with 6 irreducible k-points, Gaussian smearing of 0.15 eV and no spin. For each face the learned potential PET-MAD proposed structures, from a basin-hopping search of the registry and the outermost atoms' places, at one orientation of the electrode. The whole stack's atoms and its third cell vector were then relaxed in r²SCAN+rVV10, with PET-MAD proposing the steps. Every other method is a single point on that structure. A barrier is the distance from the Fermi level to the film's band edge, extrapolated to its outermost cations along the straight line of the electrostatic potential at its middle's atoms, whose slope is the field. In a polar (001) fluorite that line is fitted with a tail from each face, which falls to 31% a plane, so its field is the one that the middle would have without the faces' distortions. r²SCAN+rVV10's edges are those of a crystal that repeats the film's middle, on a Γ-centred mesh and without spin–orbit coupling. Each other method's edges are those, moved by its difference from r²SCAN+rVV10 in the bulk. r²SCAN+rVV10, PBEsol, LDA and RPBE, whose gaps are too small, are each self-consistent in the whole stack, as is TASK, whose gap is wider. The values with HSE06's edges keep r²SCAN+rVV10's potential and Fermi level in the stack. The polarisation is the Berry phase of the crystal that repeats the middle, and the displacement field adds the electrons' response to the film's field, by PBEsol's optical permittivity. A layer's offset is null where it lacks a fifth or more of the bulk's anions. A contact is a pair within 1.2 times the sum of its covalent radii, and isn't a bond where anions lie between two metals.", "known_errors": "These ideal interfaces miss our marks against measured ones, which are rough, oxidised and full of defects. Our 52 barriers with HSE06's edges are a mean of 0.6 eV (28%) off, counting three that we couldn't calculate as wholly wrong, and their changes between electrodes 0.47 eV (94%), with 71% of signs right. In GaN the Fermi level always came out too near the valence band, by up to 1.2 eV. In our own tests, HSE06 in the whole stack differed from its edges alone by a mean of 0.15 eV, and by up to 0.7 (25%). An electrode twice as thick moved two stacks' barriers by up to 0.07 eV (3%), and Quantum ESPRESSO matched VASP's PBEsol barriers to a mean of 0.01 eV (under 1%). The barriers' changes on switching also miss our mark. Eight are a mean of 0.7 eV (130%) from measured ones, which is worse than guessing no change. SrRuO₃'s screening length on BaTiO₃ is 2.1 and 3.4 times two measured ones. An electrode twice as thick moved two stacks' changes by 0.05 eV (14 and 10%). Faces of nearly the same energy can have very different barriers, and the search can miss a lower one. Between HfO₂, Hf₀.₅Zr₀.₅O₂ and ZrO₂ on one electrode, beyond the usual shift between those films, 30% of the barriers differed by over 0.25 eV (14% of their mean), and the worst by 2.5 eV, which can reverse the change on switching. So such a difference may come from the face that was found, and not from the film or electrode.", "numerical_checks": "The relaxation took 7 DFT points, and left a largest force of 0.021 eV/Å. A single point with spin ended with no moment over 0.05 µB. A finer k-mesh moves PBEsol's barriers by up to 0.024 eV (0.8% of its gap), and the voltage across the film from 0.118 to 0.100 V (by 15%).", "the_film's_bulk": {"lattice": "stress-free", "atoms_in_its_cell": 12, "that_cell's_r²SCAN+rVV10_edges_A": [5.636, 5.657, 4.96], "angles_deg": [90.0, 90.0, 119.9], "gaps_eV": {"r²SCAN+rVV10": 3.28, "PBEsol": 2.8, "LDA": 2.75, "RPBE": 2.94, "TASK": 3.93, "HSE06": 4.2}, "the_polar_phase's_r²SCAN+rVV10_polarisation_across_the_film_uC_per_cm2": 106.3, "its_PBEsol_optical_permittivity": 5.7}, "the_electrodes": {"crystal": "hcp Re", "face": "Re(0001)", "r²SCAN+rVV10_bulk_a_b_c_A": [2.756, 2.756, 4.456], "principal_strains_to_fit_the_film_percent": [2.8, 2.3], "atomic_planes": 6, "atoms_in_its_first_plane": {"Re": 4}}, "on_switching": {"about": "The downward state is the upward one inverted. Each polarity has its own lowest interfaces, so these include any change in their bonding or registry, which a real electrode may not follow. The effective screening length is ε₀ times the barrier's change over the displacement field's, and is negative where that bonding outweighs the imperfect screening.", "either_electrode": {"electron_barrier_with_the_polarisation_pointing_away_less_towards_it_eV": {"r²SCAN+rVV10": -0.1, "PBEsol": -0.12, "LDA": -0.11, "RPBE": -0.13, "TASK": -0.08, "the_methods_agree_in_sign": "yes", "PBEsol_on_a_finer_k-mesh": -0.1}, "r²SCAN+rVV10_effective_screening_length_A": -0.004}}, "polarised_upwards": {"outcome": "It stays polar, with 101% of the bulk's polarisation across its middle.", "between_the_outermost_cation_planes_A": 17.4, "barriers_at_the_bottom_and_top_eV": {"HSE06's edges on r²SCAN+rVV10's line-up": {"for_electrons": [1.55, 1.65], "for_holes": [2.69, 2.59]}, "r²SCAN+rVV10": {"for_electrons": [1.21, 1.31], "for_holes": [2.12, 2.02]}, "PBEsol": {"for_electrons": [0.95, 1.06], "for_holes": [1.9, 1.78]}, "LDA": {"for_electrons": [0.91, 1.01], "for_holes": [1.88, 1.78]}, "RPBE": {"for_electrons": [1.04, 1.17], "for_holes": [1.95, 1.82]}, "TASK": {"for_electrons": [1.58, 1.66], "for_holes": [2.39, 2.31]}, "PBEsol_on_a_finer_k-mesh": {"for_electrons": [0.97, 1.07], "for_holes": [1.87, 1.77]}}, "upward_field_in_the_film_MV_per_cm": {"r²SCAN+rVV10": 0.6, "PBEsol": 0.7, "LDA": 0.6, "RPBE": 0.7, "TASK": 0.5}, "r²SCAN+rVV10_in_the_middle": {"upward_polarisation_of_its_structure_at_no_field_uC_per_cm2": 107.7, "upward_displacement_field_uC_per_cm2": 107.9, "strain_across_the_film_percent": 0.3}, "r²SCAN+rVV10_cation_planes_from_the_bottom": {"height_A": [0.0, 2.46, 4.95, 7.43, 9.92, 12.41, 14.89, 17.4], "cations'_offset_above_their_layer's_anions_A": [0.53, 0.5, 0.51, 0.51, 0.51, 0.51, 0.5, 0.55], "that_offset_in_the_bulk_A": [0.5, 0.5, 0.5, 0.5, 0.5, 0.5, 0.5, 0.5], "states_at_the_Fermi_level_per_eV_and_cation": [0.029, 0.0033, 0.00037, 0.00011, 0.00032, 0.0019, 0.0098, 0.04], "cations'_mean_Bader_charge_e": [2.19, 2.23, 2.23, 2.23, 2.23, 2.23, 2.22, 2.12]}, "r²SCAN+rVV10_interfaces": {"bottom": {"outermost_cations_to_the_electrode's_first_plane_A": 2.5, "that_plane's_buckling_A": 0.23, "outermost_non-metals'_heights_beyond_those_cations_A": {"N": [0.13, 0.6, 0.85]}, "contacts_from_the_film_to_the_electrode": [{"pair": "N–Re", "per_nm2": 21.7, "shortest_and_mean_A": [2.28, 2.34]}, {"pair": "Al–Re", "per_nm2": 14.5, "shortest_and_mean_A": [2.63, 2.9]}, {"pair": "Sc–Re", "per_nm2": 14.5, "shortest_and_mean_A": [2.8, 3.18]}], "Bader_charge_of_the_electrode's_nearer_half_e_per_nm2": 2.69, "outermost_non-metals'_mean_Bader_charges_e": {"N": -1.96}, "search": "Of 192 structures relaxed on PET-MAD, no other was distinct and low enough to try in DFT."}, "top": {"outermost_cations_to_the_electrode's_first_plane_A": 2.48, "that_plane's_buckling_A": 0.19, "outermost_non-metals'_heights_beyond_those_cations_A": {"N": [-0.57, -0.57, -0.5]}, "contacts_from_the_film_to_the_electrode": [{"pair": "Sc–Re", "per_nm2": 25.3, "shortest_and_mean_A": [2.66, 3.61]}, {"pair": "Al–Re", "per_nm2": 21.7, "shortest_and_mean_A": [2.87, 2.92]}], "Bader_charge_of_the_electrode's_nearer_half_e_per_nm2": -4.24, "outermost_non-metals'_mean_Bader_charges_e": {"N": -2.2}, "search": "Of 192 structures relaxed on PET-MAD, no other was distinct and low enough to try in DFT."}}, "r²SCAN+rVV10_structure": {"formula": "N24Sc8Al16Re24", "cell_A": [[5.636, 0.0, 0.0], [-2.818, 4.905, 0.0], [0.16, 3.017, 33.223]], "atoms_x_y_z_A": "Re 3.19 2.68 -6.89; Re 1.78 0.24 -6.89; Re 0.38 2.68 -6.89; Re 4.61 0.23 -6.87; Re -1.07 1.87 -4.61; Re 0.32 4.27 -4.59; Re -2.46 4.30 -4.57; Re 1.77 1.81 -4.56; Re 4.55 0.33 -2.66; Re 0.48 2.66 -2.47; Re 1.80 0.14 -2.46; Re 3.04 2.73 -2.43; N 4.52 1.81 -0.85; N 1.74 3.08 -0.60; N -0.87 4.90 -0.13; Sc 5.53 0.00 -0.06; Al -0.06 3.24 0.03; Al 2.77 1.63 0.03; N 0.09 3.04 1.88; N 2.94 1.80 1.88; N 2.64 4.88 2.12; Sc -0.88 4.88 2.33; Al 1.86 3.19 2.51; Al 4.68 1.65 2.54; N 1.78 3.08 4.38; N 4.60 1.75 4.40; N -0.79 4.87 4.53; Sc 2.76 4.87 4.87; Al 0.00 3.20 4.98; Al 2.82 1.64 4.98; N 0.07 3.10 6.86; N 2.89 1.74 6.86; N 2.67 4.87 7.04; Sc -0.89 4.87 7.39; Al 4.67 1.64 7.45; Al 1.85 3.19 7.46; N 4.60 1.74 9.34; N 1.78 3.09 9.34; N -0.81 4.87 9.55; Sc 2.74 4.87 9.87; Al 0.00 3.19 9.95; Al 2.82 1.65 9.95; N 0.08 3.09 11.82; N 2.90 1.75 11.82; N 2.66 4.87 12.04; Sc -0.87 4.87 12.35; Al 4.67 1.65 12.44; Al 1.85 3.18 12.44; N 4.59 1.76 14.31; N 1.77 3.07 14.31; N -0.79 4.87 14.52; Sc 2.74 4.87 14.79; Al 0.01 3.18 14.94; Al 2.83 1.65 14.94; N 0.08 3.06 16.83; N 2.90 1.77 16.83; N 2.60 4.87 16.89; Sc -0.94 4.87 17.34; Al 1.86 3.22 17.41; Al 4.68 1.61 17.43; Re 2.02 4.87 19.81; Re 0.52 2.47 19.85; Re 3.33 2.38 19.85; Re -0.85 4.88 20.00; Re 1.96 3.26 21.92; Re -0.87 3.23 21.94; Re 0.55 0.82 21.94; Re 3.41 0.80 21.94; Re 0.53 2.42 24.24; Re -0.88 4.87 24.24; Re 3.35 2.42 24.24; Re 1.94 4.86 24.24"}}, "run_times": ["r²SCAN+rVV10 relaxation of the film's bulk crystal in VASP (12 atoms): 1,844 s on 32 vCPUs (AMD EPYC).", "r²SCAN+rVV10, PBEsol, LDA, RPBE, TASK band edges of the film's bulk crystal in VASP (12 atoms): 82 s on 32 vCPUs (Intel Xeon).", "HSE06 band edges of the film's bulk crystal in VASP (12 atoms): 927 s on 32 vCPUs (AMD EPYC).", "r²SCAN+rVV10 Berry phases and PBEsol optical permittivity of the film's bulk crystal in VASP (12 atoms): 672 s on 32 vCPUs (AMD EPYC).", "r²SCAN+rVV10 relaxation of an electrode's bulk crystal in VASP (2 atoms): 252 s on 16 vCPUs (AMD EPYC).", "search for an interface's structure with the learned potential PET-MAD, 2 runs (48 atoms): 219 to 228 s each on 32 vCPUs (AMD EPYC).", "first relaxation of a capacitor with the learned potential PET-MAD (72 atoms): 14 s on 8 vCPUs (AMD EPYC).", "r²SCAN+rVV10 relaxation of a capacitor in VASP, with steps from PET-MAD (72 atoms): 2,125 s on 32 vCPUs (AMD EPYC).", "r²SCAN+rVV10 single point of a capacitor in VASP, with Bader charges by critic2 (72 atoms): 415 s on 32 vCPUs (AMD EPYC).", "PBEsol, LDA, RPBE single points of a capacitor in VASP (72 atoms): 714 s on 32 vCPUs (Intel Xeon).", "PBEsol single point of a capacitor in VASP (72 atoms): 503 s on 32 vCPUs (AMD EPYC).", "r²SCAN+rVV10 single point of a capacitor with spin in VASP (72 atoms): 984 s on 32 vCPUs (Intel Xeon).", "TASK single point of a capacitor in VASP (72 atoms): 375 s on 32 vCPUs (AMD EPYC).", "r²SCAN+rVV10 band edges and Berry phase of a crystal that repeats the film's middle in VASP (12 atoms): 93 s on 32 vCPUs (AMD EPYC)."]}